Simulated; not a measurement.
{"formula": "Ru", "space_group": "P6_3/mmc", "property": "relaxed structure and ground state", "method": {"name": "rVV10", "program": "VASP 6.6.1", "in_general": "The crystal is relaxed with density functional theory in VASP, a plane-wave PAW code, using rVV10, a nonlocal van der Waals functional, with spin. DFT starts from a learned potential's guess (PET-MAD or PET-OMat) where that lies near the starting structure, and from the starting structure too where the guess goes far. A few collinear magnetic orders are tried wherever a moment survives, and the relaxation keeps the starting symmetry unless such an order lowers it. All this is at 0 K, for perfectly ordered crystals, without zero-point energy, spin–orbit coupling or a Hubbard U. VASP gives the energies, forces and stresses, and our own optimiser moves the atoms and the cell, with the stress corrected for the finite cutoff."}, "structure": {"cell": {"a": 2.746, "c": 4.333}, "sites": [["Ru", "2c", "1/3", "2/3", 0.25]], "relaxed_in": "rVV10", "starting_structure": "a measured one from the Crystallography Open Database", "before_relaxation": {"space_group": "P6_3/mmc", "cell": {"a": 2.706, "c": 4.282}, "sites": [["Ru", "2c", "1/3", "2/3", 0.25]]}}, "values": {"volume_Å3_per_atom": 14.15, "density_g_per_cm3": 11.86, "formation_energy_eV_per_atom": 0.0, "band_gap_eV": 0.0, "magnetic_order": "none"}, "measured": ["Measured at an unlisted temperature: a = 2.706 Å and c = 4.282 Å (Zapiski Vserossijskogo Mineralogicheskogo Obshchestva 127, 41, 1998; COD 9017842). The relaxed volume is 4.2% larger."], "notes_on_the_results": {"notes": ["Relaxed Ru: space group P6_3/mmc, 2 atoms in the primitive cell, 14.15 Å³ per atom, 11.86 g/cm³", "Neighbours: Ru has 12 Ru (6 at 2.68 and 6 at 2.75 Å) [anticuboctahedron].", "Formation energy: 0.000 eV per atom, from hcp Ru (space group P6_3/mmc).", "Magnetism: no moments. No lower state came from starting with parallel or opposed spins.", "Band gap (rVV10): none, so it is a metal. The density of states at the Fermi level, averaged over about 0.1 eV, is 0.87 per eV per atom."]}, "run_times": {"this_calculation": ["VASP, rVV10 single point, 6 runs (light settings): from 12 s (2 atoms, 1,764 k-points) to 58 s (4 atoms, 882 k-points, spin-polarised) on 16 vCPUs, summing to 3.5 min.", "The learned potential PET-OMat, finite-difference Hessian to precondition DFT's relaxation, 2 runs (2 atoms): 10 s each on 4 vCPUs (AMD EPYC).", "VASP, rVV10 relaxation, 2 runs (2 atoms): 61 s (2,025 k-points, 3 steps) and 68 s (4,332 k-points, 4 steps) on 16 vCPUs (AMD EPYC).", "VASP, rVV10 single point with band energies (2 atoms, 1,764 k-points, bands at 300 k-points): 36 s on 16 vCPUs (AMD EPYC).", "Together these used 1.7 vCPU-hours."]}}